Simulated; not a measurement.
{"formula": "Pb3GeO5", "space_group": "P2_1", "property": "point defect", "of": {"defect": "interstitial O"}, "method": {"name": "DD-RSH-CAM supercell at one k-point, with the atoms held where r²SCAN left them after a search in PBEsol, and corrected for its size", "program": "VASP 6.6.1, with our DFT code for the band gap and the permittivities, and pydefect 0.10.1 for the correction"}, "notes": ["Charges from +2 to −2 were calculated, in a supercell of 72 atoms whose images lie 11.1 Å apart. There, at one mean-value k-point, away from Γ, VASP relaxed 17 defect structures with PBEsol, and then, with r²SCAN, the best at each charge that the defect held. A relaxation stops, often at its first step in the second functional, once it is predicted to gain under 4 meV more in the first or 8 meV in the second, and that gain is counted. One that runs out of steps may have up to 50 meV left. The size correction (after Kumagai and Oba) uses a static permittivity of 12 to 28 by axis.", "VASP then ran DD-RSH-CAM on six of the defect's structures and on the perfect cell, with the atoms held. Those are the states that were stable in r²SCAN or might become so, and the hybrid hasn't tested any other charge. The valence-band top is the perfect cell's highest level, moved by r²SCAN's step from its k-point to the true top, and the gap of 4.0 eV is DD-RSH-CAM's by our DFT code. These values leave out spin–orbit coupling, which narrows the ground state's gap by 0.17 eV. DD-RSH-CAM's share of exact exchange falls from 100% at short range to 20% at long range, which is the inverse of the crystal's electronic permittivity, and is half way between at 0.4 Å.", "Only its likeliest places were calculated, so a lower one may have been missed. Only the nearest neighbours are listed, so longer bonds may be left out.", "In our tests on nine oxides of Zn, Cd or main-group metals, DD-RSH-CAM's gap was always wider than the measured one, by 0.7 eV on average. So this gap may be too wide, and levels may lie nearer one edge or both than is given.", "The remaining notes are on the crystal's structure and ground state.", "The gap in r²SCAN is typically 20 to 30% too narrow, by our tests.", "With spin–orbit coupling a gap in r²SCAN is usually too narrow, so it needn't be nearer the real one than the gap without."], "caution": "Some of these results are doubtful; see the notes after them.", "structure": {"cell": {"a": 5.314, "b": 10.552, "c": 5.543, "beta": 93.17}, "sites": [["Pb", "2a", 0.0058, 0, 0.019], ["Pb", "2a", 0.0146, 0.7332, 0.4953], ["Pb", "2a", 0.476, 0.2487, 0.0526], ["Ge", "2a", 0.4758, 0.0082, 0.5536], ["O", "2a", 0.1248, 0.6936, 0.8933], ["O", "2a", 0.2, 0.5434, 0.4029], ["O", "2a", 0.3332, 0.0691, 0.8109], ["O", "2a", 0.3296, 0.0904, 0.3058], ["O", "2a", 0.4265, 0.8446, 0.5323]], "relaxed_in": "r²SCAN", "starting_structure": "a measured one from the Crystallography Open Database"}, "values": {"host_band_gap_eV": 3.96, "stable_charges": [2, 0, -2], "further_charges_may_be_stable": true, "transition_levels": [{"charges": "+2/0", "above_valence_band_eV": 1.21, "below_conduction_band_eV": 2.75}, {"charges": "0/-2", "above_valence_band_eV": 2.07, "below_conduction_band_eV": 1.89}]}, "ground_state": {"method": "r²SCAN", "program": "our DFT code", "energy_above_hull_meV_per_atom": 0, "magnetic_order": "none"}, "notes_on_the_results": {"notes": ["As the Fermi level rises through the gap, the defect's charge goes from +2 to 0, then −2. (+2/0) lies 1.21 eV above the valence-band top and 2.75 eV below the conduction-band bottom. It takes more than one electron at once, but there the charge +1 lies 0.05 eV higher, so near that a negative U isn't shown. (0/−2) lies 2.07 eV above the valence-band top and 1.89 eV below the conduction-band bottom. It takes more than one electron at once (negative U), and there the charge −1 lies 0.31 eV higher.", "Counting from the valence-band top, the study from r²SCAN's energies, in HSE06's gap of 3.3 eV, has (+2/+1) at 0.72 eV; (+1/0) at 0.73 eV; (0/−2) at 1.45 eV. That puts (+2/+1) 2.58 eV, (+1/0) 2.57 eV and (0/−2) 1.86 eV below HSE06's conduction-band bottom.", "At a charge of −2, it has 1 Ge at 1.83 Å and 2 Pb at 2.45 Å, and one O atom has moved 0.7 Å away from it. At a charge of 0, it has 1 Pb at 2.00 Å. At a charge of +2, it has 2 Pb at 2.08 to 2.12 Å.", "At a charge of 0, DD-RSH-CAM leaves a force of 0.8 eV/Å, net of any in the perfect cell, on an atom, so that state might gain up to some tenths of an eV by relaxing.", "The remaining notes are on the crystal's structure and ground state.", "Learned potentials relaxed some other structures of this formula and put them higher, and DFT didn't calculate them, so one may still be lower."], "on_the_method": {"known_error": "This sort of defect wasn't checked systematically, but donors' levels deeper than 0.1 eV were 0.4 eV from measured ones on average, and anion vacancies' 0.2 eV."}}, "run_times": {"this_property": ["Our DFT code, r²SCAN DFPT permittivity and Born charges with their ground state (18 atoms, 48 k-points, further k-points of its own for the field's response): 50 s on 4 vCPUs (AMD EPYC 9R45).", "Our DFT code, RPA@r²SCAN dielectric matrix at one q-point with its ground state (18 atoms, 3 k-points, 1,295 empty bands, 150 eV screening cutoff): 83 s on 16 vCPUs (Intel Xeon).", "Our DFT code, DD-RSH-CAM single point (18 atoms, 45 k-points): 2.9 min on 16 vCPUs (AMD EPYC).", "Our DFT code, DD-RSH-CAM's screened stand-in single point with band energies (18 atoms, 45 k-points, bands at 2 k-points): 7.0 min on 16 vCPUs (Intel Xeon).", "Our DFT code, r²SCAN single point (18 atoms, 36 k-points): 20 s on 4 vCPUs (Intel Xeon 6975P-C).", "Our DFT code, HSE06 single point with band energies (18 atoms, 45 k-points, bands at 2 k-points): 2.7 min on 16 vCPUs (AMD EPYC).", "Our DFT code, r²SCAN single point with band energies (18 atoms, 64 k-points, bands at 4 k-points): 16 s on 4 vCPUs (AMD EPYC).", "Our DFT code, r²SCAN DFPT Γ-point phonons, permittivity and Born charges with their ground state (18 atoms, 48 k-points, further k-points of its own for the field's response): 83 s on 16 vCPUs (AMD EPYC).", "pydefect, finite-size charge corrections, 30 runs: 2 to 4 s each on 4 vCPUs, summing to 81 s.", "Its runs, timed or not, include those on the perfect crystal, and the semilocal search for the defect's structures."]}}